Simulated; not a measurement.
{"formula": "SrIr2Ga2", "space_group": "Fddd", "property": "electric field gradients and quadrupole couplings", "method": {"name": "r²SCAN", "program": "dft", "known_error": "These runs use's own PAW data, which differ from the ground state's."}, "notes": ["The gradients are for atoms at rest. Vzz is the tensor's principal value of largest size. A coupling is the size of eQVzz/h, for the isotope's tabulated quadrupole moment Q (Stone, IAEA, INDC(NDS)-0833, 2021).", "Spin–orbit coupling is left out, which can move the gradients at and beside Ir. In our tests it moved some heavy elements' by next to nothing, and Bi's in Bi₂Se₃ by over half."], "caution": "Some of these results are doubtful; see the notes after them.", "values": {"sites": {"Sr": {"Vzz_1e21_V_per_m2": -7.03, "asymmetry": 0.72, "isotope": "87Sr", "quadrupole_coupling_size_MHz": 51.8, "highest_NQR_line_MHz": 8.26}, "Ir": {"Vzz_1e21_V_per_m2": 32.0, "asymmetry": 0.08, "Vzz_axis": "at 67° to its shortest bond (to Ga)", "isotope": "191Ir", "quadrupole_coupling_size_MHz": 631, "highest_NQR_line_MHz": 316}, "Ga": {"Vzz_1e21_V_per_m2": 14.4, "asymmetry": 0.73, "isotope": "69Ga", "quadrupole_coupling_size_MHz": 59.7, "highest_NQR_line_MHz": 32.4}}}, "structure": {"origin_choice": 2, "cell": {"a": 5.797, "b": 10.445, "c": 13.5}, "sites": [["Sr", "8a", 0.125, 0.125, 0.125], ["Ir", "16g", 0.125, 0.125, 0.5082], ["Ga", "16f", 0.125, 0.4428, 0.125]], "relaxed_in": "r²SCAN", "starting_structure": "a guess, made by putting other elements into another crystal's structure, and relaxing or resizing it with learned potentials"}, "ground_state": {"method": "r²SCAN", "program": "dft", "energy_above_hull_meV_per_atom": 0, "magnetic_order": "none"}, "notes_on_the_results": {"notes": ["Among the atoms of Ir, Vzz lies along 2 different directions.", "By Löwdin's projections in the DFT code, Ir's d orbitals hold 8.18 electrons, and dxy + dx²−y² − (dxz + dyz)/2 − dz² is −0.25, with z along the axis of Vzz. These counts move charge from anions to cations, so they compare only between sites with like neighbours, and to about 0.03 electron. A positive imbalance makes Vzz more positive, but uneven p orbitals, which aren't counted, often outweigh it.", "The gradient at Ir is less sure than the known error says.", "At Sr and Ga, a coarser mesh of k-points may change the gradient by up to a quarter, or by 0.04 × 10²¹ V/m² where it is small.", "The remaining notes are on the crystal's structure and ground state.", "The ground state's bands, in r²SCAN, touch or overlap only slightly, and that functional can close a real gap."]}, "run_times": {"this_property": ["r²SCAN single point with electric field gradients (10 atoms, 2,048 k-points): 2.1 min on 4 vCPUs (Intel Xeon).", "r²SCAN single point with electric field gradients on a coarser k-mesh as a check (10 atoms, 900 k-points): 69 s on 4 vCPUs (Intel Xeon).", "r²SCAN single point (10 atoms, 480 k-points): 37 s on 4 vCPUs (AMD EPYC).", "Together these used 16 vCPU-minutes."]}}